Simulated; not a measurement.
{"material": "monolayer PtS₂ on Ag(100)", "family": "contacts to monolayer semiconductors", "design": {"channel": "PtS2", "contact": "Ag", "face": "(100)"}, "system": "monolayer PtS₂ on Ag(100)", "channel": "PtS₂", "contact": "Ag", "contact_structure": "fcc", "contact_face": "(100)", "method": "One unstrained sheet on a slab of the contact, relaxed in r²SCAN+rVV10 by our DFT code, with 0.1 eV of Gaussian smearing, from a structure that the learned potential PET-MAD had chosen and relaxed. The Fermi level and the electrostatic potential are from r²SCAN+rVV10 single points in our DFT code. The work of separation is from r²SCAN+rVV10 single points on the whole and its two parts, in our DFT code. The free sheet's HSE06 band edges, from our DFT code, with corrections for spin–orbit coupling and the k-mesh from r²SCAN+rVV10 in VASP 6.6.1 (our patched build), are placed by the electrostatic potential at the sheet's innermost atoms. The values are the cells' weighted mean. The sheet can shift the work function even of this contact's underside, so that is taken from a single point on each bare slab, with the contact's atoms left in place, in r²SCAN+rVV10 in our DFT code. The change in the vacuum level is counted from that bare underside too, so it includes any change that the sheet makes by moving the contact's top atoms.", "check_against_measurements": {"summary": "Against published spectra of 18 monolayers on clean conductors (such as those of Bruix et al.), hole barriers were 0.20 eV off (root mean square, and 0.64 at worst), and the change from one channel to another 0.13 eV off, while three monolayer transistors' electron barriers (Xing et al. and Liu et al.) were 0.16 to 0.63 eV under the calculated ones. The change from one contact to another is much less sure: in those spectra it was 0.23 eV off, no better than predicting no change (0.20), and in devices, mostly of thicker flakes that were calculated as one sheet, it was 0.34 eV off against 0.42, a gain that rests on one laboratory's series, with only 5 of 14 large calculated changes measured at half their size or more. One more measured contact gave no result, as its relaxation didn't settle. A later comparison, with one spectrum each of MoSSe, WSSe, PtTe₂, phosphorene, arsenene and PbI₂ (such as that of Sakano et al.), was worse: their hole barriers were 0.38 eV off (0.73 for phosphorene), and a change of channel 0.41 eV, against 0.73 for predicting none. Beyond those, only the dichalcogenides of Mo and W, PtSe₂, InSe and GaSe were compared. The other properties, the metallic compounds and most of the other contacts weren't.", "properties": {"electron barrier": {"bar": "missed, with an error of 0.23 eV in a change of contact in spectra, against 0.20 for predicting no change, though it met the bar in devices and, over all the spectra, for a change of channel", "least_change_taken_as_resolved": "0.45 eV"}, "hole barrier": {"bar": "missed, with an error of 0.23 eV in a change of contact in spectra, against 0.20 for predicting no change, though it met the bar in devices and, over all the spectra, for a change of channel", "least_change_taken_as_resolved": "0.45 eV"}}, "failed": {"a barrier's change between two contacts, against spectra": "an error in a change of 0.23 eV, against a bar of 0.40 and 0.20 for predicting no change, though it beat that against devices"}}, "limits": "This is an ideal, clean and static contact to an undoped sheet, unlike a metal that is evaporated straight onto one. The free sheet's edges are moved rigidly, which leaves out the contact's screening of the gap and the mixing of their states. Barriers read from transistors can be far lower. Only pure Fe, Co and Ni have spin, and no charge density wave is looked for, though a contact's free top layer can relax into one. A thin slab's work function and the change in its vacuum level swing with its thickness, and the sheet can settle differently on each slab. Here the two slabs' changes are 0.10 eV apart (2.4% of the work function).", "caution": "Some of these results are doubtful; see the notes after them.", "definitions": "The electron barrier is the sheet's conduction edge less the Fermi level, and the hole barrier the Fermi level less its valence edge. The spacing is between the two facing planes of atoms. The work of separation parts the two without letting either relax.", "free_sheet": {"structure": "1T", "lattice_A": [3.523, 3.523], "ionisation_energy_eV": 6.964, "electron_affinity_eV": 4.313}, "values": {"electron_barrier_eV": null, "hole_barrier_eV": null, "work_function_of_slab_underside_eV": 4.272, "vacuum_level_change_on_adding_sheet_eV": 0.777, "rigid_work_of_separation_J_per_m2": 0.882, "spacing_between_outer_planes_A": 2.432}, "cells": [{"contact_thickness": "5 planes", "contact_strains": [0.028, -0.0211], "area_A2": 150.51, "weight": 0.5, "values": {"electron_barrier_eV": null, "hole_barrier_eV": null, "work_function_of_slab_underside_eV": 4.236, "vacuum_level_change_on_adding_sheet_eV": 0.829, "rigid_work_of_separation_J_per_m2": 0.887, "spacing_between_outer_planes_A": 2.439}, "largest_force_eV_per_A": 0.022, "structure_from_learned_potential": {"cell_A": [[-10.57, -6.103, 0.0], [3.523, -12.205, 0.0], [0.0, 0.0, 27.158]], "symbols": ["Pt", "S", "S", "Pt", "S", "S", "Pt", "S", "S", "Pt", "S", "S", "Pt", "S", "S", "Pt", "S", "S", "Pt", "S", "S", "Pt", "S", "S", "Pt", "S", "S", "Pt", "S", "S", "Pt", "S", "S", "Pt", "S", "S", "Pt", "S", "S", "Pt", "S", "S", "Ag", "Ag", "Ag", "Ag", "Ag", "Ag", "Ag", "Ag", "Ag", "Ag", "Ag", "Ag", "Ag", "Ag", "Ag", "Ag", "Ag", "Ag", "Ag", "Ag", "Ag", "Ag", "Ag", "Ag", "Ag", "Ag", "Ag", "Ag", "Ag", "Ag", "Ag", "Ag", "Ag", "Ag", "Ag", "Ag", "Ag", "Ag", "Ag", "Ag", "Ag", "Ag", "Ag", "Ag", "Ag", "Ag", "Ag", "Ag", "Ag", "Ag", "Ag", "Ag", "Ag", "Ag", "Ag", "Ag", "Ag", "Ag", "Ag", "Ag", "Ag", "Ag", "Ag", "Ag", "Ag", "Ag", "Ag", "Ag", "Ag", "Ag", "Ag", "Ag", "Ag", "Ag", "Ag", "Ag", "Ag", "Ag", "Ag", "Ag", "Ag", "Ag", "Ag", "Ag", "Ag", "Ag", "Ag", "Ag", "Ag", "Ag"], "positions_A": [[-14.243, -20.904, 18.851], [-14.239, -18.872, 20.108], [-12.471, -19.891, 17.621], [-15.986, -17.85, 18.847], [-15.968, -15.822, 20.125], [-14.199, -16.823, 17.589], [-17.748, -14.8, 18.895], [-17.754, -12.755, 20.14], [-16.002, -13.779, 17.615], [-12.468, -17.854, 18.864], [-12.453, -15.807, 20.095], [-10.692, -16.864, 17.579], [-14.225, -14.793, 18.853], [-14.232, -12.76, 20.112], [-12.478, -13.756, 17.563], [-16.003, -11.747, 18.866], [-16.024, -9.717, 20.129], [-14.257, -10.716, 17.626], [-8.954, -17.859, 18.88], [-8.951, -15.799, 20.08], [-7.208, -16.879, 17.583], [-10.707, -14.793, 18.814], [-10.705, -12.773, 20.09], [-8.948, -13.754, 17.539], [-12.471, -11.744, 18.857], [-12.484, -9.723, 20.154], [-10.711, -10.704, 17.644], [-14.243, -8.702, 18.896], [-14.246, -6.659, 20.146], [-12.475, -7.701, 17.67], [-7.19, -14.797, 18.809], [-7.18, -12.777, 20.083], [-5.418, -13.767, 17.558], [-8.941, -11.745, 18.85], [-8.934, -9.724, 20.152], [-7.167, -10.704, 17.624], [-10.71, -8.702, 18.914], [-10.714, -6.655, 20.158], [-8.952, -7.698, 17.665], [-8.959, -5.652, 18.879], [-8.973, -3.601, 20.095], [-7.226, -4.643, 17.595], [-8.636, -8.128, 15.182], [-6.474, -6.102, 15.208], [-4.282, -4.082, 15.181], [-2.131, -2.024, 15.182], [0.005, 0.033, 15.206], [-6.678, -10.19, 15.177], [-4.546, -8.136, 15.189], [-2.365, -6.132, 15.2], [-0.194, -4.093, 15.177], [-6.822, -14.245, 15.194], [-4.682, -12.219, 15.2], [-2.57, -10.166, 15.19], [-0.413, -8.146, 15.194], [1.761, -6.141, 15.192], [-4.856, -16.255, 15.195], [-2.683, -14.222, 15.189], [-0.561, -12.177, 15.205], [1.572, -10.141, 15.203], [-0.098, -2.034, 13.167], [-8.515, -6.102, 13.167], [-6.362, -4.068, 13.167], [-0.685, -14.239, 13.167], [1.468, -12.205, 13.167], [-8.71, -10.171, 13.167], [-6.557, -8.137, 13.167], [-4.404, -6.102, 13.167], [-2.251, -4.068, 13.167], [1.664, -8.137, 13.167], [-6.753, -12.205, 13.167], [-4.6, -10.171, 13.167], [-2.447, -8.137, 13.167], [-0.294, -6.102, 13.167], [-6.949, -16.273, 13.167], [-4.796, -14.239, 13.167], [-2.642, -12.205, 13.167], [-0.489, -10.171, 13.167], [-2.153, -2.034, 11.09], [-10.57, -6.102, 11.09], [-4.893, -16.273, 11.09], [-2.74, -14.239, 11.09], [-0.587, -12.205, 11.09], [-0.196, -4.068, 11.09], [-8.612, -8.137, 11.09], [-6.459, -6.102, 11.09], [-4.306, -4.068, 11.09], [-0.392, -8.137, 11.09], [1.762, -6.102, 11.09], [-6.655, -10.171, 11.09], [-4.502, -8.137, 11.09], [-2.349, -6.102, 11.09], [1.566, -10.171, 11.09], [-6.851, -14.239, 11.09], [-4.698, -12.205, 11.09], [-2.545, -10.171, 11.09], [-0.685, -14.239, 9.017], [1.468, -12.205, 9.017], [-6.949, -16.273, 9.017], [-4.796, -14.239, 9.017], [-2.642, -12.205, 9.017], [-2.251, -4.068, 9.017], [-0.098, -2.034, 9.017], [-8.515, -6.102, 9.017], [-6.362, -4.068, 9.017], [-2.447, -8.137, 9.017], [-0.294, -6.102, 9.017], [-8.71, -10.171, 9.017], [-6.557, -8.137, 9.017], [-4.404, -6.102, 9.017], [-0.489, -10.171, 9.017], [1.664, -8.137, 9.017], [-6.753, -12.205, 9.017], [-4.6, -10.171, 9.017], [-2.74, -14.239, 7.0], [-0.587, -12.205, 7.0], [1.566, -10.171, 7.0], [-6.851, -14.239, 7.0], [-4.698, -12.205, 7.0], [-4.306, -4.068, 7.0], [-2.153, -2.034, 7.0], [-10.57, -6.102, 7.0], [-4.893, -16.273, 7.0], [-4.502, -8.137, 7.0], [-2.349, -6.102, 7.0], [-0.196, -4.068, 7.0], [-8.612, -8.137, 7.0], [-6.459, -6.102, 7.0], [-2.545, -10.171, 7.0], [-0.392, -8.137, 7.0], [-8.808, -12.205, 7.0], [-6.655, -10.171, 7.0]]}, "structure_after_dft": {"cell_A": [[-10.57, -6.103, 0.0], [3.523, -12.205, 0.0], [0.0, 0.0, 27.158]], "symbols": ["Pt", "S", "S", "Pt", "S", "S", "Pt", "S", "S", "Pt", "S", "S", "Pt", "S", "S", "Pt", "S", "S", "Pt", "S", "S", "Pt", "S", "S", "Pt", "S", "S", "Pt", "S", "S", "Pt", "S", "S", "Pt", "S", "S", "Pt", "S", "S", "Pt", "S", "S", "Ag", "Ag", "Ag", "Ag", "Ag", "Ag", "Ag", "Ag", "Ag", "Ag", "Ag", "Ag", "Ag", "Ag", "Ag", "Ag", "Ag", "Ag", "Ag", "Ag", "Ag", "Ag", "Ag", "Ag", "Ag", "Ag", "Ag", "Ag", "Ag", "Ag", "Ag", "Ag", "Ag", "Ag", "Ag", "Ag", "Ag", "Ag", "Ag", "Ag", "Ag", "Ag", "Ag", "Ag", "Ag", "Ag", "Ag", "Ag", "Ag", "Ag", "Ag", "Ag", "Ag", "Ag", "Ag", "Ag", "Ag", "Ag", "Ag", "Ag", "Ag", "Ag", "Ag", "Ag", "Ag", "Ag", "Ag", "Ag", "Ag", "Ag", "Ag", "Ag", "Ag", "Ag", "Ag", "Ag", "Ag", "Ag", "Ag", "Ag", "Ag", "Ag", "Ag", "Ag", "Ag", "Ag", "Ag", "Ag", "Ag", "Ag"], "positions_A": [[-14.24, -20.902, 18.843], [-14.244, -18.868, 20.099], [-12.467, -19.892, 17.604], [-15.985, -17.843, 18.838], [-15.959, -15.818, 20.12], [-14.196, -16.822, 17.568], [-17.743, -14.793, 18.893], [-17.743, -12.748, 20.14], [-15.997, -13.774, 17.602], [-12.468, -17.849, 18.851], [-12.445, -15.804, 20.08], [-10.689, -16.866, 17.548], [-14.22, -14.789, 18.842], [-14.215, -12.762, 20.11], [-12.475, -13.75, 17.546], [-15.996, -11.74, 18.864], [-16.02, -9.713, 20.127], [-14.255, -10.705, 17.614], [-8.95, -17.854, 18.867], [-8.949, -15.798, 20.064], [-7.199, -16.878, 17.555], [-10.704, -14.789, 18.798], [-10.697, -12.776, 20.082], [-8.943, -13.747, 17.523], [-12.465, -11.736, 18.852], [-12.478, -9.721, 20.157], [-10.707, -10.687, 17.63], [-14.239, -8.696, 18.894], [-14.246, -6.647, 20.135], [-12.469, -7.7, 17.651], [-7.188, -14.794, 18.799], [-7.183, -12.778, 20.076], [-5.416, -13.766, 17.542], [-8.938, -11.736, 18.842], [-8.928, -9.722, 20.155], [-7.162, -10.692, 17.61], [-10.705, -8.693, 18.914], [-10.709, -6.641, 20.152], [-8.946, -7.695, 17.65], [-8.953, -5.646, 18.87], [-8.971, -3.6, 20.086], [-7.219, -4.641, 17.576], [-8.632, -8.124, 15.143], [-6.479, -6.101, 15.153], [-4.295, -4.08, 15.141], [-2.136, -2.018, 15.142], [0.002, 0.034, 15.156], [-6.673, -10.187, 15.134], [-4.541, -8.135, 15.149], [-2.371, -6.135, 15.148], [-0.201, -4.091, 15.131], [-6.824, -14.24, 15.156], [-4.681, -12.217, 15.156], [-2.564, -10.166, 15.148], [-0.414, -8.146, 15.156], [1.756, -6.144, 15.148], [-4.87, -16.261, 15.153], [-2.698, -14.227, 15.147], [-0.565, -12.177, 15.158], [1.57, -10.146, 15.152], [-0.098, -2.034, 13.136], [-8.515, -6.102, 13.136], [-6.362, -4.068, 13.136], [-0.685, -14.239, 13.136], [1.468, -12.205, 13.136], [-8.71, -10.171, 13.136], [-6.557, -8.137, 13.136], [-4.404, -6.102, 13.136], [-2.251, -4.068, 13.136], [1.664, -8.137, 13.136], [-6.753, -12.205, 13.136], [-4.6, -10.171, 13.136], [-2.447, -8.137, 13.136], [-0.294, -6.102, 13.136], [-6.949, -16.273, 13.136], [-4.796, -14.239, 13.136], [-2.642, -12.205, 13.136], [-0.489, -10.171, 13.136], [-2.153, -2.034, 11.093], [-10.57, -6.102, 11.093], [-4.893, -16.273, 11.093], [-2.74, -14.239, 11.093], [-0.587, -12.205, 11.093], [-0.196, -4.068, 11.093], [-8.612, -8.137, 11.093], [-6.459, -6.102, 11.093], [-4.306, -4.068, 11.093], [-0.392, -8.137, 11.093], [1.762, -6.102, 11.093], [-6.655, -10.171, 11.093], [-4.502, -8.137, 11.093], [-2.349, -6.102, 11.093], [1.566, -10.171, 11.093], [-6.851, -14.239, 11.093], [-4.698, -12.205, 11.093], [-2.545, -10.171, 11.093], [-0.685, -14.239, 9.058], [1.468, -12.205, 9.058], [-6.949, -16.273, 9.058], [-4.796, -14.239, 9.058], [-2.642, -12.205, 9.058], [-2.251, -4.068, 9.058], [-0.098, -2.034, 9.058], [-8.515, -6.102, 9.058], [-6.362, -4.068, 9.058], [-2.447, -8.137, 9.058], [-0.294, -6.102, 9.058], [-8.71, -10.171, 9.058], [-6.557, -8.137, 9.058], [-4.404, -6.102, 9.058], [-0.489, -10.171, 9.058], [1.664, -8.137, 9.058], [-6.753, -12.205, 9.058], [-4.6, -10.171, 9.058], [-2.74, -14.239, 7.061], [-0.587, -12.205, 7.061], [1.566, -10.171, 7.061], [-6.851, -14.239, 7.061], [-4.698, -12.205, 7.061], [-4.306, -4.068, 7.061], [-2.153, -2.034, 7.061], [-10.57, -6.102, 7.061], [-4.893, -16.273, 7.061], [-4.502, -8.137, 7.061], [-2.349, -6.102, 7.061], [-0.196, -4.068, 7.061], [-8.612, -8.137, 7.061], [-6.459, -6.102, 7.061], [-2.545, -10.171, 7.061], [-0.392, -8.137, 7.061], [-8.808, -12.205, 7.061], [-6.655, -10.171, 7.061]]}}, {"contact_thickness": "6 planes", "contact_strains": [0.028, -0.0211], "area_A2": 150.51, "weight": 0.5, "values": {"electron_barrier_eV": null, "hole_barrier_eV": null, "work_function_of_slab_underside_eV": 4.308, "vacuum_level_change_on_adding_sheet_eV": 0.725, "rigid_work_of_separation_J_per_m2": 0.877, "spacing_between_outer_planes_A": 2.426}, "largest_force_eV_per_A": 0.037, "structure_from_learned_potential": {"cell_A": [[-10.57, -6.103, 0.0], [3.523, -12.205, 0.0], [0.0, 0.0, 29.226]], "symbols": ["Pt", "S", "S", "Pt", "S", "S", "Pt", "S", "S", "Pt", "S", "S", "Pt", "S", "S", "Pt", "S", "S", "Pt", "S", "S", "Pt", "S", "S", "Pt", "S", "S", "Pt", "S", "S", "Pt", "S", "S", "Pt", "S", "S", "Pt", "S", "S", "Pt", "S", "S", "Ag", "Ag", "Ag", "Ag", "Ag", "Ag", "Ag", "Ag", "Ag", "Ag", "Ag", "Ag", "Ag", "Ag", "Ag", "Ag", "Ag", "Ag", "Ag", "Ag", "Ag", "Ag", "Ag", "Ag", "Ag", "Ag", "Ag", "Ag", "Ag", "Ag", "Ag", "Ag", "Ag", "Ag", "Ag", "Ag", "Ag", "Ag", "Ag", "Ag", "Ag", "Ag", "Ag", "Ag", "Ag", "Ag", "Ag", "Ag", "Ag", "Ag", "Ag", "Ag", "Ag", "Ag", "Ag", "Ag", "Ag", "Ag", "Ag", "Ag", "Ag", "Ag", "Ag", "Ag", "Ag", "Ag", "Ag", "Ag", "Ag", "Ag", "Ag", "Ag", "Ag", "Ag", "Ag", "Ag", "Ag", "Ag", "Ag", "Ag", "Ag", "Ag", "Ag", "Ag", "Ag", "Ag", "Ag", "Ag", "Ag", "Ag", "Ag", "Ag", "Ag", "Ag", "Ag", "Ag", "Ag", "Ag", "Ag", "Ag", "Ag", "Ag", "Ag", "Ag", "Ag", "Ag", "Ag", "Ag"], "positions_A": [[-6.926, -21.929, 20.924], [-6.935, -19.91, 22.225], [-5.164, -20.888, 19.708], [-8.7, -18.887, 20.974], [-8.704, -16.842, 22.22], [-6.934, -17.888, 19.742], [-10.452, -15.835, 20.937], [-10.438, -13.784, 22.158], [-8.682, -14.853, 19.648], [-5.166, -18.887, 20.98], [-5.172, -16.841, 22.226], [-3.41, -17.878, 19.727], [-6.937, -15.84, 20.95], [-6.937, -13.781, 22.15], [-5.193, -14.856, 19.656], [-8.689, -12.775, 20.878], [-8.683, -10.756, 22.153], [-6.926, -11.74, 19.607], [-1.635, -18.881, 20.956], [-1.642, -16.84, 22.208], [0.11, -17.852, 19.673], [-3.417, -15.836, 20.95], [-3.435, -13.789, 22.176], [-1.682, -14.82, 19.676], [-5.172, -12.78, 20.887], [-5.164, -10.755, 22.152], [-3.4, -11.753, 19.64], [-6.921, -9.727, 20.913], [-6.911, -7.706, 22.214], [-5.143, -8.684, 19.681], [0.111, -15.828, 20.939], [0.09, -13.8, 22.21], [1.858, -14.794, 19.705], [-1.656, -12.782, 20.936], [-1.655, -10.744, 22.187], [0.115, -11.774, 19.707], [-3.397, -9.728, 20.916], [-3.379, -7.696, 22.185], [-1.61, -8.708, 19.651], [-1.636, -6.669, 20.912], [-1.64, -4.642, 22.177], [0.113, -5.632, 19.623], [-8.614, -8.16, 17.244], [-6.493, -6.092, 17.25], [-4.325, -4.074, 17.276], [-2.138, -2.054, 17.25], [0.008, 0.006, 17.248], [-6.649, -10.204, 17.259], [-4.528, -8.148, 17.244], [-2.393, -6.101, 17.26], [-0.21, -4.098, 17.262], [-6.838, -14.208, 17.272], [-4.66, -12.208, 17.264], [-2.53, -10.176, 17.271], [-0.416, -8.126, 17.263], [1.75, -6.109, 17.267], [-4.899, -16.246, 17.275], [-2.706, -14.229, 17.262], [-0.535, -12.188, 17.254], [1.588, -10.139, 17.272], [-0.098, -2.034, 15.236], [-8.515, -6.102, 15.236], [-6.362, -4.068, 15.236], [-0.685, -14.239, 15.236], [1.468, -12.205, 15.236], [-8.71, -10.171, 15.236], [-6.557, -8.137, 15.236], [-4.404, -6.102, 15.236], [-2.251, -4.068, 15.236], [1.664, -8.137, 15.236], [-6.753, -12.205, 15.236], [-4.6, -10.171, 15.236], [-2.447, -8.137, 15.236], [-0.294, -6.102, 15.236], [-6.949, -16.273, 15.236], [-4.796, -14.239, 15.236], [-2.642, -12.205, 15.236], [-0.489, -10.171, 15.236], [-2.153, -2.034, 13.16], [-10.57, -6.102, 13.16], [-4.893, -16.273, 13.16], [-2.74, -14.239, 13.16], [-0.587, -12.205, 13.16], [-0.196, -4.068, 13.16], [-8.612, -8.137, 13.16], [-6.459, -6.102, 13.16], [-4.306, -4.068, 13.16], [-0.392, -8.137, 13.16], [1.762, -6.102, 13.16], [-6.655, -10.171, 13.16], [-4.502, -8.137, 13.16], [-2.349, -6.102, 13.16], [1.566, -10.171, 13.16], [-6.851, -14.239, 13.16], [-4.698, -12.205, 13.16], [-2.545, -10.171, 13.16], [-0.685, -14.239, 11.094], [1.468, -12.205, 11.094], [-6.949, -16.273, 11.094], [-4.796, -14.239, 11.094], [-2.642, -12.205, 11.094], [-2.251, -4.068, 11.094], [-0.098, -2.034, 11.094], [-8.515, -6.102, 11.094], [-6.362, -4.068, 11.094], [-2.447, -8.137, 11.094], [-0.294, -6.102, 11.094], [-8.71, -10.171, 11.094], [-6.557, -8.137, 11.094], [-4.404, -6.102, 11.094], [-0.489, -10.171, 11.094], [1.664, -8.137, 11.094], [-6.753, -12.205, 11.094], [-4.6, -10.171, 11.094], [-2.74, -14.239, 9.019], [-0.587, -12.205, 9.019], [1.566, -10.171, 9.019], [-6.851, -14.239, 9.019], [-4.698, -12.205, 9.019], [-4.306, -4.068, 9.019], [-2.153, -2.034, 9.019], [-10.57, -6.102, 9.019], [-4.893, -16.273, 9.019], [-4.502, -8.137, 9.019], [-2.349, -6.102, 9.019], [-0.196, -4.068, 9.019], [-8.612, -8.137, 9.019], [-6.459, -6.102, 9.019], [-2.545, -10.171, 9.019], [-0.392, -8.137, 9.019], [-8.808, -12.205, 9.019], [-6.655, -10.171, 9.019], [-4.796, -14.239, 7.0], [-2.642, -12.205, 7.0], [-0.489, -10.171, 7.0], [1.664, -8.137, 7.0], [-6.753, -12.205, 7.0], [-6.362, -4.068, 7.0], [-0.685, -14.239, 7.0], [1.468, -12.205, 7.0], [-6.949, -16.273, 7.0], [-6.557, -8.137, 7.0], [-4.404, -6.102, 7.0], [-2.251, -4.068, 7.0], [-0.098, -2.034, 7.0], [-8.515, -6.102, 7.0], [-4.6, -10.171, 7.0], [-2.447, -8.137, 7.0], [-0.294, -6.102, 7.0], [-8.71, -10.171, 7.0]]}, "structure_after_dft": {"cell_A": [[-10.57, -6.103, 0.0], [3.523, -12.205, 0.0], [0.0, 0.0, 29.226]], "symbols": ["Pt", "S", "S", "Pt", "S", "S", "Pt", "S", "S", "Pt", "S", "S", "Pt", "S", "S", "Pt", "S", "S", "Pt", "S", "S", "Pt", "S", "S", "Pt", "S", "S", "Pt", "S", "S", "Pt", "S", "S", "Pt", "S", "S", "Pt", "S", "S", "Pt", "S", "S", "Ag", "Ag", "Ag", "Ag", "Ag", "Ag", "Ag", "Ag", "Ag", "Ag", "Ag", "Ag", "Ag", "Ag", "Ag", "Ag", "Ag", "Ag", "Ag", "Ag", "Ag", "Ag", "Ag", "Ag", "Ag", "Ag", "Ag", "Ag", "Ag", "Ag", "Ag", "Ag", "Ag", "Ag", "Ag", "Ag", "Ag", "Ag", "Ag", "Ag", "Ag", "Ag", "Ag", "Ag", "Ag", "Ag", "Ag", "Ag", "Ag", "Ag", "Ag", "Ag", "Ag", "Ag", "Ag", "Ag", "Ag", "Ag", "Ag", "Ag", "Ag", "Ag", "Ag", "Ag", "Ag", "Ag", "Ag", "Ag", "Ag", "Ag", "Ag", "Ag", "Ag", "Ag", "Ag", "Ag", "Ag", "Ag", "Ag", "Ag", "Ag", "Ag", "Ag", "Ag", "Ag", "Ag", "Ag", "Ag", "Ag", "Ag", "Ag", "Ag", "Ag", "Ag", "Ag", "Ag", "Ag", "Ag", "Ag", "Ag", "Ag", "Ag", "Ag", "Ag", "Ag", "Ag", "Ag", "Ag"], "positions_A": [[-6.921, -21.918, 20.887], [-6.93, -19.905, 22.2], [-5.157, -20.868, 19.664], [-8.694, -18.879, 20.943], [-8.701, -16.827, 22.182], [-6.926, -17.885, 19.695], [-10.448, -15.829, 20.895], [-10.431, -13.778, 22.112], [-8.675, -14.854, 19.585], [-5.16, -18.877, 20.953], [-5.164, -16.824, 22.193], [-3.401, -17.875, 19.683], [-6.931, -15.833, 20.908], [-6.936, -13.775, 22.102], [-5.185, -14.856, 19.594], [-8.684, -12.768, 20.83], [-8.679, -10.754, 22.112], [-6.917, -11.729, 19.555], [-1.629, -18.874, 20.925], [-1.628, -16.831, 22.176], [0.117, -17.849, 19.627], [-3.409, -15.828, 20.911], [-3.432, -13.784, 22.132], [-1.675, -14.817, 19.622], [-5.168, -12.774, 20.842], [-5.169, -10.752, 22.114], [-3.392, -11.75, 19.589], [-6.917, -9.714, 20.876], [-6.905, -7.699, 22.19], [-5.134, -8.672, 19.638], [0.119, -15.82, 20.902], [0.095, -13.796, 22.177], [1.864, -14.779, 19.658], [-1.65, -12.778, 20.896], [-1.658, -10.738, 22.146], [0.123, -11.773, 19.657], [-3.395, -9.719, 20.878], [-3.37, -7.69, 22.152], [-1.603, -8.708, 19.596], [-1.63, -6.665, 20.869], [-1.625, -4.64, 22.14], [0.119, -5.623, 19.572], [-8.619, -8.161, 17.178], [-6.486, -6.093, 17.193], [-4.332, -4.075, 17.204], [-2.145, -2.051, 17.186], [0.01, 0.014, 17.192], [-6.652, -10.208, 17.199], [-4.518, -8.15, 17.185], [-2.39, -6.102, 17.2], [-0.216, -4.105, 17.198], [-6.843, -14.213, 17.204], [-4.663, -12.201, 17.204], [-2.52, -10.174, 17.208], [-0.408, -8.125, 17.201], [1.749, -6.109, 17.206], [-4.902, -16.247, 17.206], [-2.722, -14.233, 17.201], [-0.547, -12.192, 17.195], [1.584, -10.139, 17.208], [-0.098, -2.034, 15.191], [-8.515, -6.102, 15.191], [-6.362, -4.068, 15.191], [-0.685, -14.239, 15.191], [1.468, -12.205, 15.191], [-8.71, -10.171, 15.191], [-6.557, -8.137, 15.191], [-4.404, -6.102, 15.191], [-2.251, -4.068, 15.191], [1.664, -8.137, 15.191], [-6.753, -12.205, 15.191], [-4.6, -10.171, 15.191], [-2.447, -8.137, 15.191], [-0.294, -6.102, 15.191], [-6.949, -16.273, 15.191], [-4.796, -14.239, 15.191], [-2.642, -12.205, 15.191], [-0.489, -10.171, 15.191], [-2.153, -2.034, 13.153], [-10.57, -6.102, 13.153], [-4.893, -16.273, 13.153], [-2.74, -14.239, 13.153], [-0.587, -12.205, 13.153], [-0.196, -4.068, 13.153], [-8.612, -8.137, 13.153], [-6.459, -6.102, 13.153], [-4.306, -4.068, 13.153], [-0.392, -8.137, 13.153], [1.762, -6.102, 13.153], [-6.655, -10.171, 13.153], [-4.502, -8.137, 13.153], [-2.349, -6.102, 13.153], [1.566, -10.171, 13.153], [-6.851, -14.239, 13.153], [-4.698, -12.205, 13.153], [-2.545, -10.171, 13.153], [-0.685, -14.239, 11.128], [1.468, -12.205, 11.128], [-6.949, -16.273, 11.128], [-4.796, -14.239, 11.128], [-2.642, -12.205, 11.128], [-2.251, -4.068, 11.128], [-0.098, -2.034, 11.128], [-8.515, -6.102, 11.128], [-6.362, -4.068, 11.128], [-2.447, -8.137, 11.128], [-0.294, -6.102, 11.128], [-8.71, -10.171, 11.128], [-6.557, -8.137, 11.128], [-4.404, -6.102, 11.128], [-0.489, -10.171, 11.128], [1.664, -8.137, 11.128], [-6.753, -12.205, 11.128], [-4.6, -10.171, 11.128], [-2.74, -14.239, 9.1], [-0.587, -12.205, 9.1], [1.566, -10.171, 9.1], [-6.851, -14.239, 9.1], [-4.698, -12.205, 9.1], [-4.306, -4.068, 9.1], [-2.153, -2.034, 9.1], [-10.57, -6.102, 9.1], [-4.893, -16.273, 9.1], [-4.502, -8.137, 9.1], [-2.349, -6.102, 9.1], [-0.196, -4.068, 9.1], [-8.612, -8.137, 9.1], [-6.459, -6.102, 9.1], [-2.545, -10.171, 9.1], [-0.392, -8.137, 9.1], [-8.808, -12.205, 9.1], [-6.655, -10.171, 9.1], [-4.796, -14.239, 7.107], [-2.642, -12.205, 7.107], [-0.489, -10.171, 7.107], [1.664, -8.137, 7.107], [-6.753, -12.205, 7.107], [-6.362, -4.068, 7.107], [-0.685, -14.239, 7.107], [1.468, -12.205, 7.107], [-6.949, -16.273, 7.107], [-6.557, -8.137, 7.107], [-4.404, -6.102, 7.107], [-2.251, -4.068, 7.107], [-0.098, -2.034, 7.107], [-8.515, -6.102, 7.107], [-4.6, -10.171, 7.107], [-2.447, -8.137, 7.107], [-0.294, -6.102, 7.107], [-8.71, -10.171, 7.107]]}}], "notes_on_the_results": {"why_null": "Values of electron_barrier_eV and hole_barrier_eV that aren't known to be sound are left out.", "notes": ["some of the sheet's atoms lie about a bond's length from the contact's, so mixed states may lie in its gap"]}, "run_times": ["starting structure from the learned potential PET-MAD, 2 runs (132 to 150 atoms): 72 to 77 s each on 16 vCPUs (AMD EPYC).", "r²SCAN+rVV10 relaxation in our DFT code, 2 runs (132 to 150 atoms): 449 to 457 s each on 60 vCPUs (AMD EPYC).", "r²SCAN+rVV10 single point in our DFT code, 2 runs (132 to 150 atoms): 260 to 419 s each on 60 vCPUs (AMD EPYC).", "r²SCAN+rVV10 single points on the whole and its two parts in our DFT code, 2 runs (132 to 150 atoms): 225 to 259 s each on 60 vCPUs (AMD EPYC).", "single point in r²SCAN+rVV10, in our DFT code (90 atoms): 152 s on 16 vCPUs (AMD EPYC).", "single point in r²SCAN+rVV10, in our DFT code (108 atoms): 156 s on 32 vCPUs (Intel Xeon)."]}